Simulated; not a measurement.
{"fragment": "HMe-amd", "formula": "C4H10N2", "abbreviations": {"HMe-amd": "N,N'-dimethylacetamidine, C4H10N2"}, "face": "CoSi(100)", "about": "Part of a network of reactions for the thermal atomic layer deposition of CoSi on itself. The slab was cut from the crystal at rev-vdW-DF2's lattice (a = 4.419 Å), and is 7.5 Å thick, with its lowest 50% of atoms held and Co and Si outermost. In rev-vdW-DF2 it had the lowest surface energy, by only 1 to 3%, of 29 endings of 6 low-index faces that aren't polar, each in its smallest cell, at chemical potentials midway between those of the film's equilibria with its two neighbouring solids. In rev-vdW-DF2's tests of this slab with Cl, CO and an adatom, a finer k-mesh than the energies' moved an energy of adsorption by up to 0.008 eV (0.5%), a wider cell (where the site was the same) by 0.005 eV (0.3%), and more held layers by 0.01 eV (0.7%), where the percentages are of those energies' mean size. The clean slab has no moment in rev-vdW-DF2, but r²SCAN+rVV10 has a magnetic state that is 20 meV an atom lower, which isn't used.", "method": "Plane-wave PAW DFT. rev-vdW-DF2 made the structures and vibrations, from starts that learned potentials proposed, and r²SCAN+rVV10, optB88-vdW and RPBE are single points on those structures. optB88-vdW is close kin to rev-vdW-DF2, so their agreement shows little, and RPBE has no dispersion, so it binds large fragments too weakly. A star marks what is adsorbed. Each fragment is alone in its cell on a clean face, where a film that grows is crowded and rough. Energies are electronic, with no zero-point energy unless they say so. The slab is Co48Si48, with its lowest 48 atoms held, in a cell of 1.17 nm² by 25 Å, with a dipole correction. Its k-mesh is 2×2 shifted for structures and 3×3 for energies, which are extrapolated from a Gaussian smearing of 0.2 eV. Each energy had a search for lower electronic states. rev-vdW-DF2's also tested for a magnet, and the other methods have spin only where it found one. Free molecules and solids were relaxed in rev-vdW-DF2 too, in cells and meshes of their own, and each method has one cutoff for them and the slab. Atoms count as bonded within 1.22 times the sum of their covalent radii plus 0.1 Å, and hollows of different stacking aren't told apart. Wavenumbers are with the slab held still, so by the reduced mass the stretch of a bond to one of its atoms is too low, by up to about half where that atom is much the lighter.", "search": "The learned potential PET-MAD relaxed 112 starts, which were made by docking it at random sites. It then tried 96 changes to the lowest. Another learned potential relaxed 144 more starts. DFT relaxed 5 of the proposed structures.", "known_errors": ["Against 9 binding energies of H, O and small molecules on Ru, Rh and Ir, derived from measurements, the mean absolute error was 0.33 eV (29% of the mean size) in rev-vdW-DF2, 0.49 (43%) in r²SCAN+rVV10, 0.33 (29%) in optB88-vdW and 0.29 (25%) in RPBE. In rev-vdW-DF2, all of them were too strong. RPBE's error is mostly that of NH₃ and two alkanes, which it binds too weakly or not at all. In rev-vdW-DF2, 7 differences between them of over 0.2 eV (0.61 on average) were 25% off, and 100% had the right sign. So rev-vdW-DF2 missed our pass mark (0.2 eV and 25%, with differences under 50% off and 85% right in sign). Trends between faces are barely tested. No measured case had a halogen, a precursor or a large ligand, or was on Mo or a compound.", "A random 75 early fragments were searched again, about three times as hard and from another seed. In rev-vdW-DF2 that found a state over 0.1 eV lower (3% of a mean formation energy) in 6 of them, by at most 0.8 eV. The larger ones among them had had about 50 to 65 starts on PET-MAD, where later ones have 112."], "adsorption_energy_eV": {"reaction": "HMe-amd(g) → HMe-amd*", "rev-vdW-DF2": -1.91, "r²SCAN+rVV10": -2.16, "optB88-vdW": -1.91, "RPBE": -0.38, "range": "1.78 eV, 112% of their mean size (0.25 eV without RPBE)", "signs": "agree"}, "formation_energy_eV": {"reaction": "4 CH4(g) + 2 NH3(g) → HMe-amd* + 6 H2(g)", "rev-vdW-DF2": 2.64, "r²SCAN+rVV10": 2.99, "optB88-vdW": 2.58, "RPBE": 4.94, "range": "2.36 eV, 72% of their mean size (0.41 eV without RPBE)", "signs": "agree"}, "desorption": {"about": "Whole, by detailed balance with an ideal gas, assuming that every collision sticks with no barrier, on 15 sites a nm². It may react sooner. The adsorbate's atoms vibrate harmonically on a rigid slab, with imaginary modes and those under 50 cm⁻¹ raised to that, which understates the entropy of what is loosely bound.", "°C": [200, 300, 400], "rev-vdW-DF2_zero_point_change_on_adsorbing_eV": 0.06, "free_energy_of_adsorption_at_10_Pa_eV": {"rev-vdW-DF2": [-0.38, -0.06, 0.24], "r²SCAN+rVV10": [-0.62, -0.31, 0.0], "optB88-vdW": [-0.37, -0.06, 0.25]}, "log10_rate_constant_per_s": {"rev-vdW-DF2": [-0.1, 3.3, 5.7], "r²SCAN+rVV10": [-2.7, 1.2, 3.8], "optB88-vdW": [0.0, 3.4, 5.7], "range": [2.7, 2.2, 1.9]}, "unbound_at_this_structure_or_too_weakly_bound_for_a_rate_in": ["RPBE"]}, "in_rev-vdW-DF2": {"bonded": "N to 1 Si; C to 1 Co; N to 1 Co", "bonds_to_the_slab_Å": {"N5–Si(s)": [1.77], "C6–Co(s)": [2.04], "N11–Co(s)": [1.98]}, "own_bonds_Å": {"C1–N5": 1.46, "N5–C6": 1.42, "C6–C7": 1.51, "C6–N11": 1.43, "N11–C13": 1.47}, "bader_charge_e": -0.61, "bader_charges_e": {"C1": 0.34, "N5": -1.4, "C6": 0.57, "C7": 0.02, "N11": -1.01, "C13": 0.32}, "work_function_eV": {"clean": 4.79, "with_it": 3.77}, "d_band_centre_of_the_bonded_atoms_when_clean_eV": -1.05, "largest_move_of_a_slab_atom_Å": 0.21, "wavenumbers_cm-1": "77 82 131 143 188 193 211 214 258 276 323 347 395 446 496 599 740 835 912 1007 1026 1044 1089 1105 1117 1152 1214 1258 1351 1388 1398 1404 1411 1418 1428 1439 1444 1448 2888 2911 2928 2943 2968 2992 3006 3021 3042 3334", "poses_and_their_eV_above_it_on_the_structures_mesh": [["N to 1 Si; C to 1 Co; N to 1 Co", 0.0], ["N to 1 Si; C to 1 Co; N to 1 Co", 0.04], ["N to 1 Si; C to 1 Co; N to 1 Co", 0.05], ["N to 1 Co and 1 Si; C to 1 Co; N to 1 Co", 0.44]], "structure_Å": "C1 0.00 0.00 2.76; H2 -0.99 -0.50 2.76; H3 0.76 -0.76 2.51; H4 0.21 0.36 3.79; N5 0.10 1.08 1.79; C6 -0.72 2.24 1.89; C7 -2.00 2.13 2.67; H8 -2.61 1.30 2.27; H9 -2.60 3.04 2.62; H10 -1.78 1.91 3.74; N11 0.03 3.45 2.01; H12 1.04 3.27 2.06; C13 -0.38 4.60 2.83; H14 -0.30 4.36 3.90; H15 -1.40 4.89 2.58; H16 0.28 5.44 2.59; Si(s) 0.63 0.95 0.11; Co(s) -0.52 3.23 0.12"}, "run_times": ["a search for a fragment's poses with the learned potential PET-MAD (112 atoms): 1,833 s on 16 vCPUs (Intel Xeon).", "relaxations with a learned potential, and not DFT (112 atoms): 33 s on one shared H100.", "rev-vdW-DF2 relaxation of a slab, 6 runs (96 to 112 atoms): 26 to 515 s each on 16 vCPUs (AMD EPYC, Intel Xeon).", "rev-vdW-DF2 single point on a slab, with a search for lower electronic states, 3 runs (96 to 112 atoms): 18 to 881 s each on 16 vCPUs (AMD EPYC, Intel Xeon).", "r²SCAN+rVV10 single point on a slab, with a search for lower electronic states, 2 runs (96 to 112 atoms): 173 to 471 s each on 16 vCPUs (AMD EPYC).", "optB88-vdW single point on a slab, with a search for lower electronic states, 2 runs (96 to 112 atoms): 42 to 114 s each on 16 vCPUs (AMD EPYC, Intel Xeon).", "RPBE single point on a slab, with a search for lower electronic states, 2 runs (96 to 112 atoms): 36 to 41 s each on 16 vCPUs (AMD EPYC).", "rev-vdW-DF2 force constants of an adsorbate by finite differences in the DFT code, 3 runs (112 atoms): 510 to 1,675 s each on 16 vCPUs (AMD EPYC, Intel Xeon)."]}